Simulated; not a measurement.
{"formula": "BaSrMgSbAs", "space_group": "Cmc2_1", "property": "Mössbauer parameters", "of": {"nucleus": "121Sb"}, "method": {"name": "r²SCAN+rVV10", "program": "dft", "known_error": "In our tests its isomer shifts missed 16 measured ones by 0.5 mm/s on average, and its quadrupole couplings missed 83 measured ones of various elements, three of them Sb's, by 10% in the median."}, "notes": ["The parameters are for atoms at rest. Velocities are for the γ ray of 37.13 keV. The coupling is eQVzz, for the ground level's tabulated quadrupole moment Q of −543 mb (Stone, IAEA, INDC(NDS)-0833, 2021).", "The isomer shift is against InSb, from the density at the nucleus by a straight line that is fitted to the measured shifts of 16 sites. In our tests that line put InSb itself at +0.47 mm/s, and not at zero. How well it ranks similar crystals hasn't been tested.", "Spin–orbit coupling is left out, which can move the gradients at and beside Sb. In our tests it moved some heavy elements' by next to nothing, and Bi's in Bi₂Se₃ by over half.", "Where the asymmetry is near 1, the signs and Vzz's axis say little.", "The remaining notes are on the crystal's structure and ground state.", "Without spin–orbit coupling, a narrow gap in r²SCAN+rVV10 of a compound of Sb, Te, Hg or Tl can be too wide as well as too narrow."], "structure": {"cell": {"a": 4.587, "b": 16.967, "c": 8.522}, "sites": [["Ba", "4a", 0, 0.0499, 0], ["Sr", "4a", 0, 0.2108, 0.3582], ["Mg", "4a", 0, 0.4008, 0.1473], ["Sb", "4a", 0, 0.4358, 0.8065], ["As", "4a", 0, 0.1755, 0.7173]], "relaxed_in": "r²SCAN+rVV10", "starting_structure": "a calculated one from the Open Quantum Materials Database"}, "values": {"sites": {"Sb": {"isomer_shift_mm_per_s": 1.34, "quadrupole_coupling_mm_per_s": 5.97, "Vzz_1e21_V_per_m2": -13.6, "asymmetry": 0.97, "Vzz_axis": "along a"}}}, "ground_state": {"method": "r²SCAN+rVV10", "program": "dft", "energy_above_hull_meV_per_atom": 50, "magnetic_order": "none"}, "notes_on_the_results": {"notes": ["By Löwdin's projections, Sb's valence shell holds 1.53 s and 4.19 p electrons, of which the p orbital along the axis of Vzz holds 1.41 electrons, and the two across it 1.39 each on average. These counts move charge from anions to cations, so they compare only between sites with like neighbours, and to about 0.03 electron. In our tests an imbalance of under 0.2 electron followed the gradient poorly. In a few test crystals an s electron was worth about −19 mm/s of shift, and a p electron +1."]}, "run_times": {"this_property": ["r²SCAN+rVV10 single point with electric field gradients (10 atoms, 144 k-points): 36 s on 4 vCPUs (AMD EPYC).", "r²SCAN+rVV10 single point (10 atoms, 144 k-points): 51 s on 4 vCPUs (AMD EPYC).", "Together these used 5.8 vCPU-minutes."]}}